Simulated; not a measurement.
{"formula": "Sr2PdAuAs2", "space_group": "P-6m2", "property": "optical response and colour of a metal", "method": {"name": "r²SCAN", "program": "dft", "known_error": "In our tests on 21 metals, its reflectance near 633 nm missed the measured one by 4 percentage points in the median, but by 19 to 28 in copper, TiN and AuAl₂, and in an earlier test by 38 in VN."}, "notes": ["The spectrum is that of independent particles, without local fields or spin–orbit coupling. The free electrons' damping isn't calculated, but taken as 0.1 eV. The transitions between bands are smeared by 0.1 eV, and their lifetimes, which would smooth peaks and dips, are left out.", "A reflectance is a flat surface's at normal incidence, and the colour is that of its mirror reflection in daylight. They and ε are means over polarisations. The film is free-standing and has that mean ε, and the sunlight is AM1.5G. The sphere is far smaller than the wavelength, and a value for a range is a mean over photon energy. The dip is the lowest clear local minimum from 390 to 750 nm, and its place is only rough.", "The lowest plasmon is taken as the first energy at which ε₁ rises through zero with an ε₂ under 2, or under 5 if that zero is sharp. The strongest peak of energy loss can lie far higher. Over 8 eV ε₁ often grazes zero, so the plasmon can be many eV wide, and another zero could have counted. Its energy hasn't been tested against measurement."], "structure": {"cell": {"a": 4.375, "c": 8.783}, "sites": [["Sr", "2g", 0, 0, 0.2415], ["Pd", "1c", "1/3", "2/3", 0], ["Au", "1f", "2/3", "1/3", 0.5], ["As", "1d", "1/3", "2/3", 0.5], ["As", "1e", "2/3", "1/3", 0]], "relaxed_in": "r²SCAN", "starting_structure": "a calculated one from the Open Quantum Materials Database"}, "values": {"unscreened_plasma_energy_of_free_electrons_eV": 3.61, "least_unscreened_plasma_energy_over_polarisations_eV": 0.24, "polarisation_of_plasmon_and_onset": "across c", "lowest_plasmon_eV": 13.27, "interband_onset_eV": null, "reflectance_percent": {"450 nm": 41, "550 nm": 40, "633 nm": 30, "650 nm": 28}, "permittivity_at_633_nm": {"ε1": 8.1, "ε2": 6.4}, "dip_in_reflectance": {"wavelength_nm": 670, "reflectance_percent": 26}, "interband_ε2": {"0.5 eV": 0.15, "0.75 eV": 11, "1 eV": 16, "1.25 eV": 8.4, "1.5 eV": 5.0, "2 eV": 7.1, "3 eV": 7.8, "5 eV": 5.9}, "colour_CIELAB": {"L*": 68, "a*": -7, "b*": -3, "C*": 8}, "sunlight_absorbed_by_an_opaque_piece_percent": 57, "daylight_through_a_10_nm_film_percent": 38, "width_of_hyperbolic_range_eV": 0.35, "absorption_of_a_small_sphere_in_water_um2_per_um3": {"400 to 700 nm": 16, "700 to 1350 nm": 9.4}, "mean_interband_ε2_from_800_to_2500_nm": 9.1}, "ground_state": {"method": "r²SCAN", "program": "dft", "energy_above_hull_meV_per_atom": 0, "magnetic_order": "none"}, "notes_on_the_results": {"notes": ["The free electrons' plasma energy is 3.61 eV (4.4 across c and 0.2 along c). The plasmon is given for light polarised across c, where the crystal conducts best. That polarisation's ε₁ first rises through zero at 1.55 eV, but with an ε₂ of 5.6 that is too damped to count as a plasmon. The lowest zero that is sharp, or has little loss, is the plasmon at 13.27 eV.", "Up to 8 eV, the mean ε₂ of the transitions between bands has local peaks of 20 at 0.9 eV and 12 at 2.3 eV. For light polarised across c, the ε₂ of the transitions between bands is already over 1 at 0.3 eV, the lowest energy that is looked at, so no onset is given. But it falls under 1 higher up. Counting only energies below 5 eV, it stays there longest from 0.32 eV, and that stretch ends at 0.57 eV. A clear window, in which it stays under 1 just above the plasmon, is looked for only where the plasmon lies under 5 eV.", "At 633 nm, depending on the polarisation, it reflects 31% across c and 28% along c, a contrast of 4 points by the unrounded values.", "Between 0.5 and 5 eV, a small sphere of it in water absorbs with its most prominent peak at 1.48 eV, where its cross-section for each volume is 21 μm² per μm³ and ε is −3.2 + 5.1i for the polarisation that absorbs most. By 5 eV that cross-section has risen further, to 67. The sphere's plasmon needs ε₁ near −3.5 and a small ε₂.", "From 0.3 eV, the lowest energy that is looked at, to 0.65 eV the crystal is hyperbolic: ε₁ is negative for one polarisation and positive for another, and in both larger in size than ε₂. The loss matters least at 0.47 eV, where ε is −62 + 18i across c and 9.8 + 0.06i along c. Its upper end is set by the negative ε₁, and just beyond it ε is −12 + 13i across c."]}, "run_times": {"this_property": ["r²SCAN single point with independent-particle optics (6 atoms, 500 k-points, 100 bands, k·p interpolation between the k-points): 62 s on 4 vCPUs (AMD EPYC)."]}}